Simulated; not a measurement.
{"formula": "Ta2V3Ru", "space_group": "R-3m", "property": "Mössbauer parameters", "of": {"nucleus": "99Ru"}, "method": {"name": "r²SCAN", "program": "dft", "known_error": "In our tests its isomer shifts missed 11 measured ones by 0.06 mm/s on average, of a range of 1.9."}, "notes": ["The parameters are for atoms at rest. Velocities are for the γ ray of 89.4 keV. The coupling is eQVzz, for the excited level's tabulated quadrupole moment Q of +231 mb (Stone, IAEA, INDC(NDS)-0833, 2021).", "The isomer shift is against Ru metal, from the density at the nucleus by a straight line that is fitted to the measured shifts of 11 sites. Four of those are complex ions, which we calculated in salts of our own choice. We haven't compared this nucleus's calculated couplings with measured ones.", "Spin–orbit coupling is left out, which can move the gradients at and beside Ta. In our tests it moved some heavy elements' by next to nothing, and Bi's in Bi₂Se₃ by over half."], "structure": {"cell": {"a": 5.044, "c": 12.253}, "sites": [["Ta", "6c", 0, 0, 0.3741], ["V", "9d", 0.5, 0, 0.5], ["Ru", "3a", 0, 0, 0]], "relaxed_in": "r²SCAN", "starting_structure": "a calculated one from the Alexandria database"}, "values": {"sites": {"Ru": {"isomer_shift_mm_per_s": 0.36, "quadrupole_coupling_mm_per_s": 0.07, "Vzz_1e21_V_per_m2": 0.86, "asymmetry": 0, "Vzz_axis": "along c"}}}, "ground_state": {"method": "r²SCAN", "program": "dft", "energy_above_hull_meV_per_atom": 0, "magnetic_order": "none"}, "notes_on_the_results": {"notes": ["By Löwdin's projections, Ru's d orbitals hold 7.29 electrons, and dxy + dx²−y² − (dxz + dyz)/2 − dz² is −0.10, with z along the axis of Vzz. These counts move charge from anions to cations, so they compare only between sites with like neighbours, and to about 0.03 electron. A positive imbalance makes Vzz more positive, but uneven p orbitals, which aren't counted, often outweigh it."]}, "run_times": {"this_property": ["r²SCAN single point with electric field gradients (6 atoms, 16×16×16 k-mesh): 10 s on 16 vCPUs (AMD EPYC).", "r²SCAN single point with electric field gradients (6 atoms, 13×13×13 k-mesh): 20 s on 4 vCPUs (AMD EPYC).", "r²SCAN single point (6 atoms, 1,024 k-points): 15 s on 4 vCPUs (AMD EPYC).", "Together these used 5.0 vCPU-minutes."]}}